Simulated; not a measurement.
{"formula": "Ge0.938Fe0.062Se2", "space_group": "I-42d", "property": "random alloy", "of": {"alloy": "Ge1-xFexSe2", "x": 0.062}, "method": {"name": "r²SCAN+rVV10 on a special quasirandom cell of 48 atoms, at 0 K and without the entropy of mixing; the gap is HSE06's without spin–orbit coupling, from that cell's highest filled level to its lowest empty one", "program": "The DFT code, and icet 4.0 for the arrangement", "known_error": "In our tests on 44 magnetic insulators of 3d metals, HSE06 missed the measured gap, mostly an edge of absorption, by 0.7 eV on average, and was usually too wide."}, "notes": ["The gap is that of one small arrangement, whose outermost levels may lie on a few atoms, so it can differ in a larger cell.", "In our tests two codes' mixing energies differed by up to 1.3 meV per atom, which here would be 0.07 eV in the interaction parameter.", "Without a U, r²SCAN's gap in a compound with moments on an open d shell can be several times too narrow, or missing.", "HSE06 can hold up the moments of an open d shell, and open a false gap in a compound that is really a metal, or make a real gap far too wide.", "r²SCAN+rVV10 can choose the wrong magnetic order for an end member, or give one to a crystal that really has none.", "The cell holds a single Fe atom, so it shows an isolated impurity and no clusters.", "The distances are means over each shared site's 4 nearest atoms."], "values": {"band_gap_eV": 0.34, "mixing_energy_meV_per_atom": 9.9, "interaction_parameter_eV_per_shared_site": 0.508, "formation_energy_eV_per_atom": -0.281, "net_spin_moment_μB_per_atom": 0.08, "mean_sizes_of_spin_moments_in_atomic_spheres_μB": {"Fe": 3.2}, "density_g_per_cm3": 4.76, "volume_Å3_per_atom": 26.72, "volume_above_vegards_law_percent": 0.1, "mean_nearest_neighbour_distances_Å": {"Ge–Se": 2.37, "Fe–Se": 2.34}}, "structure": {"cell": {"a": 5.778, "c": 9.603}, "sites": [[{"Ge": 0.938, "Fe": 0.062}, "4a", 0, 0, 0], ["Se", "8d", 0.2489, 0.25, 0.125]], "relaxed_in": "r²SCAN+rVV10", "starting_structure": "one between the relaxed GeSe2 and FeSe2, both begun in the structure of GeSe2, which is a calculated one from the Materials Project"}, "ground_state": {"method": "r²SCAN+rVV10", "program": "dft", "energy_above_hull_meV_per_atom": 23}, "notes_on_the_results": {"notes": ["FeSe2 relaxes far from this structure, into space group C2, and the mixing energy and Vegard's law are taken from that form.", "By a learned potential, FeSe2 would distort in this structure and gain 70 meV per atom. Its energy and volume leave that out, while the alloy's cell was free to distort, so the mixing energy may be too low, and the departure from Vegard's law may be the distortion's.", "Among measured and predicted phases the hull is of GeSe2 (I-42d) and FeSe2 (Pnnm), and lies 13 meV per atom below those end members.", "The cell's spins were started in the antiferromagnetic order that was found for FeSe2. No other start was tried, so a lower state may exist, and a real alloy's spins may be disordered. The mixing energy is taken from each end member's own lowest state, which for GeSe2 has no moments.", "One atom has most of the cell's spin, so the net moment is an isolated impurity's, and tells of no order.", "The structure is the supercell's average, in GeSe2's symmetry, and the atoms lie up to 0.13 Å from its sites. A learned potential took the relaxation's first steps, and DFT finished it.", "The formation energy is relative to diamond Ge, ferromagnetic bcc Fe and trigonal Se."]}, "run_times": {"this_property": ["r²SCAN+rVV10 single point, 2 runs (6 atoms): 11 s (75 k-points, spin-polarised) and 11 s (245 k-points) on 4 vCPUs (Intel Xeon 6975P-C).", "r²SCAN+rVV10 relaxation (6 atoms, 75 k-points, 7 steps): 14 s on 4 vCPUs (Intel Xeon Platinum 8488C).", "r²SCAN+rVV10 single point with band energies, 3 runs (6 atoms, 75 k-points): from 5 s (bands at 6 k-points) to 13 s (bands at 29 k-points) on 4 vCPUs (Intel Xeon), summing to 28 s.", "The learned potential PET-OMat, first guess at the structure, which DFT may not use (6 atoms): 11 s on 4 vCPUs (AMD EPYC).", "r²SCAN+rVV10 single point, 17 runs (6 atoms): from 8 s (245 k-points, light settings) to 55 s (9×9×9 k-mesh, spin-polarised) on 4 vCPUs (Intel Xeon), summing to 5.9 min.", "r²SCAN+rVV10 single point, 19 runs (spin-polarised): from 10 s (12 atoms, 128 k-points, light settings) to 13 min (48 atoms, 90 k-points) on 16 vCPUs, summing to 20 min.", "r²SCAN+rVV10 relaxation, 13 runs (spin-polarised): from 11 s (6 atoms, 245 k-points, 2 steps) to 13 min (48 atoms, 36 k-points, 7 steps) on 16 vCPUs, summing to 30 min.", "r²SCAN+rVV10 relaxation, 2 runs (6 atoms): 19 s (5×5×5 k-mesh, spin-polarised, 2 steps) and 36 s (288 k-points, 5 steps) on 4 vCPUs (Intel Xeon).", "r²SCAN+rVV10 single point with band energies, 6 runs (spin-polarised): from 39 s (12 atoms, 384 k-points, bands at 9 k-points) to 26 min (48 atoms, 90 k-points, bands at 119 k-points) on 16 vCPUs (Intel Xeon), summing to 61 min.", "The learned potential PET-OMat, relaxations of the shaken end members, with the choice of their supercell (48 atoms): 37 s on 4 vCPUs (Intel Xeon).", "icet and the learned potential PET-OMat, search for a special quasirandom structure, and its relaxation to start DFT from (48 atoms): 28 s on 4 vCPUs (Intel Xeon).", "HSE06 single point with band energies, 3 runs (48 atoms, 4 k-points, spin-polarised): from 5.3 min (bands at 3 k-points) to 12 min (bands at 7 k-points) on 32 vCPUs (Intel Xeon), summing to 26 min.", "PBEsol+U single point, 4 runs (48 atoms, 4 k-points, spin-polarised): 26 to 68 s each on 16 vCPUs, summing to 2.5 min.", "PBEsol+U search for the lowest filling of the orbitals (48 atoms, 4 k-points, spin-polarised, light settings): 85 s on 16 vCPUs (Intel Xeon).", "Together these used 45 vCPU-hours.", "Its runs, timed or not, include those on its pure end members."]}}